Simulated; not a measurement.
{"formula": "Er5Ir4Si10", "space_group": "P4/mbm", "property": "Mössbauer parameters", "of": {"nucleus": "193Ir"}, "method": {"name": "r²SCAN", "program": "our DFT code", "known_error": "These runs use's own PAW data, which differ from the ground state's."}, "notes": ["Spin–orbit coupling is left out, which can move the gradients at and beside Ir. In our tests it moved some heavy elements' by next to nothing, and Bi's in Bi₂Se₃ by over half.", "The remaining notes are on the crystal's structure and ground state.", "Er is calculated as trivalent, with its 4f electrons held in the core, so their moment and levels are left out. Its PAW file is pslibrary's, regenerated with an added f projector that was set by agreement with VASP.", "The ground state's values with spin–orbit coupling are our DFT code's without it, plus the changes that VASP finds in r²SCAN, since our DFT code can't add it with our PAW files that hold 4f electrons in the core."], "values": {"sites": {"Ir": {"isomer_shift_mm_per_s": 0.55, "quadrupole_splitting_mm_per_s": -1.33, "Vzz_1e21_V_per_m2": -8.27, "asymmetry": 0.53, "Vzz_axis": "at right angles to c"}}}, "structure": {"cell": {"a": 12.543, "c": 4.222}, "sites": [["Er", "2a", 0, 0, 0], ["Er", "4h", 0.1148, 0.6148, 0.5], ["Er", "4h", 0.3253, 0.8253, 0.5], ["Ir", "8i", 0.0199, 0.2448, 0], ["Si", "4g", 0.4336, 0.9336, 0], ["Si", "8i", 0.1642, 0.7986, 0], ["Si", "8j", 0.0028, 0.1564, 0.5]], "relaxed_in": "r²SCAN", "starting_structure": "a calculated one from the Materials Project"}, "ground_state": {"method": "r²SCAN", "program": "our DFT code", "energy_above_hull_meV_per_atom": 12, "magnetic_order_without_4f_moments": "none"}, "notes_on_the_results": {"notes": ["The parameters are for atoms at rest. Velocities are for the γ ray of 73 keV. The splitting has the sign of eQVzz, for the ground level's tabulated quadrupole moment Q of +751 mb (Stone, IAEA, INDC(NDS)-0833, 2021).", "By Löwdin's projections in our DFT code, Ir's d orbitals hold 8.08 electrons, and dxy + dx²−y² − (dxz + dyz)/2 − dz² is −0.02, with z along the axis of Vzz. These counts move charge from anions to cations, so they compare only between sites with like neighbours, and to about 0.03 electron. A positive imbalance makes Vzz more positive, but uneven p orbitals, which aren't counted, often outweigh it.", "The isomer shift is against Ir metal, from the density at the nucleus by a straight line that is fitted to the measured shifts of 7 sites. So few sites make the known error itself unsure, and five of them are complex ions, which we calculated in salts of our own choice. Any hyperfine field from the 4f moments of Er is left out."]}, "run_times": {"this_property": ["Our DFT code, r²SCAN single point with electric field gradients (38 atoms, 144 k-points): 2.2 min on 4 vCPUs (Intel Xeon).", "Our DFT code, r²SCAN single point with electric field gradients on a coarser k-mesh as a check (38 atoms, 80 k-points): 58 s on 4 vCPUs (Intel Xeon).", "Our DFT code, r²SCAN single point (38 atoms, 144 k-points): 49 s on 16 vCPUs (AMD EPYC).", "Together these used 26 vCPU-minutes."]}}